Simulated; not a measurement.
{"formula": "Y6CuBi2", "space_group": "P-62m", "property": "Bader charges", "method": {"name": "r²SCAN+rVV10, with Bader's analysis of the density", "program": "our DFT code", "known_error": "In our tests on over 100 crystals, our DFT code's and VASP's mean charges of an element differed by 0.01 e in the median, and by about 0.3 e at most, in perchlorates, where our DFT code's match a calculation with all the electrons."}, "notes": ["Sites are numbered by element in the order of the structure's list, and are given only where an element's atoms differ by 0.05 e or more.", "A Bader charge is not an oxidation state: in a salt it's usually smaller, and in an alloy it also counts how the atoms share the space.", "Our own script averages the atoms' charges, and gives any maximum of the density on a bond between two like atoms of a non-metal or metalloid to those atoms.", "Electrons between the atoms, as in an electride, count as an atom's unless the density has a maximum there.", "The values leave out spin–orbit coupling.", "The remaining notes are on the crystal's structure and ground state.", "r²SCAN+rVV10 can give a metal moments that are too large, or that the real one lacks, and can choose the wrong order."], "structure": {"cell": {"a": 8.367, "c": 4.17}, "sites": [["Y", "3f", 0.4051, 0, 0], ["Y", "3g", 0.7621, 0, 0.5], ["Cu", "1a", 0, 0, 0], ["Bi", "2d", "1/3", "2/3", 0.5]], "relaxed_in": "r²SCAN+rVV10", "starting_structure": "a calculated one from the Alexandria database"}, "values": {"mean_charges_e": {"Y": 1.18, "Cu": -2.76, "Bi": -2.15}, "charges_of_unlike_sites_e": {"Y1": 1.21, "Y2": 1.14}, "mean_basin_volumes_Å3": {"Y": 21.4, "Cu": 35.8, "Bi": 44.3}}, "ground_state": {"method": "r²SCAN+rVV10", "program": "our DFT code", "energy_above_hull_meV_per_atom": 0, "magnetic_order": "ferromagnetic"}, "run_times": {"this_property": ["Our DFT code, r²SCAN+rVV10 single point with Bader charges (9 atoms, 432 k-points, spin-polarised): 53 s on 16 vCPUs (Intel Xeon)."]}}